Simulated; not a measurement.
{"formula": "Si2(CN2)N2", "space_group": "Aea2", "property": "point defect", "of": {"defect": "Sn on C's site"}, "method": {"name": "HSE06 supercell at one k-point, with the atoms relaxed from where r²SCAN left them after a search in PBEsol, and corrected for its size, with r²SCAN's changes of energy in a larger supercell of 168 atoms", "program": "VASP 6.6.1, with our DFT code for the band gap and the permittivities, and pydefect 0.10.1 for the correction", "known_error": "This sort of defect wasn't checked systematically, but donors' levels deeper than 0.1 eV were 0.3 eV from measured ones on average, and anion vacancies' 0.5 eV; it binds localised holes less deeply than our study in r²SCAN, by up to 2 eV in the widest gaps; those tests had no larger supercell and no relaxation in the hybrid. This method failed a later check on impurities of many sorts, though it would have passed without the cases in Ge. It missed 11 of 52 measured levels, and we allowed at most a fifth. With each missed one put at a band edge, it was off by 17% of the gap on average, and a guess of mid-gap by 24%. That leaves out 54 more, which it hadn't settled or hadn't been run for. Of the 33 in hosts other than Ge it missed 2, and was off by 9%, against that guess's 24%."}, "notes": ["Charges from +4 to −4 were calculated, in a supercell of 84 atoms whose images lie 10.9 Å apart. There, at one mean-value k-point, away from Γ, VASP relaxed 36 defect structures with PBEsol, and then, with r²SCAN, the best at each charge that the defect held. A relaxation stops, often at its first step in the second functional, once it is predicted to gain under 4 meV more in the first or 8 meV in the second, and that gain is counted. One that runs out of steps may have up to 50 meV left. The size correction (after Kumagai and Oba) uses a static permittivity of 4.9 to 8.8 by axis.", "VASP then relaxed the perfect cell and ten of the defect's structures in HSE06, on the same lattice. The perfect cell's atoms moved by up to 0.02 Å, which gained 0.03 eV, and the defect's structures were given the same moves beforehand. The valence-band top is the perfect cell's highest level, moved by r²SCAN's step from its k-point to the true top. The gap of 5.79 eV is HSE06's by our DFT code on r²SCAN's structure, plus the 0.02 eV by which relaxing widened it at the cell's k-point.", "An electron that might trap itself beside it wasn't sought.", "The remaining notes are on the crystal's structure and ground state.", "The gap in r²SCAN is typically 20 to 30% too narrow, by our tests."], "caution": "Some of these results are doubtful; see the notes after them.", "structure": {"cell": {"a": 5.469, "b": 13.925, "c": 4.85}, "sites": [["Si", "8b", 0.0971, 0.2023, 0], ["C", "4a", 0, 0, 0.0489], ["N", "8b", 0.0286, 0.0856, 0.0551], ["N", "8b", 0.1257, 0.2281, 0.6543]], "relaxed_in": "r²SCAN", "starting_structure": "a calculated one from the Materials Project"}, "values": {"stable_charges": null, "transition_levels": null}, "ground_state": {"method": "r²SCAN", "program": "our DFT code", "energy_above_hull_meV_per_atom": 85, "magnetic_order": "none"}, "notes_on_the_results": {"notes": ["With r²SCAN, VASP also relaxed the states that are stable or nearly so in a larger supercell, of 168 atoms whose images lie 13.9 Å apart, and corrected them likewise. That changed their energies by −0.02 eV at +3, −0.08 eV at +2, −0.15 eV at +1, −0.09 eV at 0, 0.00 eV at −1, +0.09 eV at −2, −0.05 eV at −3 and −0.04 eV at −4. HSE06 wasn't run in that cell, and its energies at those charges are given the same changes.", "Its levels in HSE06 aren't settled, since the study in r²SCAN, with self-interaction taken out, traps a hole on it, and the hybrid binds it less than that study does, and by under 0.6 eV if at all, starting from a structure from that study.", "Counting from the valence-band top, the study from r²SCAN's energies, in HSE06's gap of 5.77 eV on r²SCAN's structure, has (+2/+1) unsettled at 0.48 eV; (+1/0) at 0.92 eV; (0/−1) at 2.75 eV; (−1/−2) at 3.68 eV; (−2/−4) at 5.34 eV. That study's energy at a charge of +1 isn't plain r²SCAN's, whose self-interaction tends to spread a carrier. The trapped hole's energy is taken from its orbital, as calculated in the same structure without that carrier. Not all of that study's levels are settled.", "These further numbers aren't settled. By HSE06's own states, at +3, +2, +1, 0, −1, −2, −3 and −4, the metastable (+1/0) lies 0.53 eV above the valence-band top, (+2/0) lies 0.73 eV above the valence-band top, (0/−1) lies 2.79 eV above the valence-band top, (−1/−2) lies 2.13 eV below the conduction-band bottom and (−2/−4) lies 0.48 eV below the conduction-band bottom.", "This defect has no settled list of stable charges in HSE06 or DD-RSH-CAM, so the functionals aren't compared on those, or on whether it has donor or acceptor levels. Of the levels that can be compared, (+1/0) differs most: r²SCAN and DD-RSH-CAM put it 16% and 24% of the way up their gaps, and differ by 8% of the gap. Levels that aren't settled in r²SCAN, HSE06 or DD-RSH-CAM are left out of this comparison, and the functionals may differ more on those. These results aren't independent: each hybrid starts from r²SCAN's structures and spins and tries no other charge, and r²SCAN takes HSE06's band edges.", "Across a series of dopants on C's site in this crystal, r²SCAN, HSE06 and DD-RSH-CAM only partly agree on the trend of the levels that all three give as values. Among 9 dopants, 21 pairs of those levels have the same charges and lie at least 5% of the gap apart in some functional, and all three put 16 of these pairs in the same order. That leaves out any level that one of them doesn't settle, on which they may agree less. On whether a dopant can turn positive, negative, both or neither anywhere in the gap, they agree for 4 of the 6 whose stable charges all three give."]}, "run_times": {"this_property": ["Our DFT code, r²SCAN single point (14 atoms, 75 k-points): 8 s on 4 vCPUs (AMD EPYC).", "Our DFT code, HSE06 single point with band energies (14 atoms, 36 k-points, bands at 5 k-points): 26 s on 16 vCPUs (AMD EPYC).", "Our DFT code, r²SCAN single point with band energies (14 atoms, 144 k-points, bands at 4 k-points): 12 s on 4 vCPUs (AMD EPYC).", "Our DFT code, r²SCAN DFPT Γ-point phonons, permittivity and Born charges with their ground state (14 atoms, 75 k-points, further k-points of its own for the field's response): 12 s on 16 vCPUs (AMD EPYC).", "pydefect, finite-size charge corrections, 59 runs: 1 to 5 s each on 4 vCPUs (AMD EPYC), summing to 2.5 min.", "Its runs, timed or not, include those on the perfect crystal, and the semilocal search for the defect's structures."]}}